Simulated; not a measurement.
{"formula": "RbNaZn2P2", "space_group": "P-3m1", "property": "point defect", "of": {"defect": "Pm on Na's site"}, "method": {"name": "DD-RSH-CAM supercell at one k-point, with the atoms held where r²SCAN left them after a search in PBEsol, and corrected for its size, with the 4f electrons of Pm held in the core, as many as Pm³⁺ has", "program": "VASP 6.6.1, with our DFT code for the band gap and the permittivities, and pydefect 0.10.1 for the correction", "known_error": "This sort of defect wasn't checked systematically, but donors' levels deeper than 0.1 eV were 0.4 eV from measured ones on average, and anion vacancies' 0.2 eV; any level at which the 4f shell of Pm gains or loses an electron is missing, and so is any charge that needs one."}, "notes": ["Charges from +2 to −2 were calculated, in a supercell of 54 atoms whose images lie 11.9 Å apart. There, at one mean-value k-point, away from Γ, VASP relaxed 18 defect structures with PBEsol, and then, with r²SCAN, the best at each charge that the defect held. A relaxation stops, often at its first step in the second functional, once it is predicted to gain under 4 meV more in the first or 8 meV in the second, and that gain is counted. One that runs out of steps may have up to 50 meV left. The size correction (after Kumagai and Oba) uses a static permittivity of 8.8 to 13.1 by axis.", "The 4f electrons of Pm are held in the core, so any band edge, level or trapping that they would bring is left out.", "Only the nearest neighbours are listed, so longer bonds may be left out.", "The remaining notes are on the crystal's structure and ground state.", "The gap in r²SCAN is typically 20 to 30% too narrow, by our tests."], "caution": "Some of these results are doubtful; see the notes after them.", "structure": {"cell": {"a": 4.046, "c": 9.678}, "sites": [["Rb", "1a", 0, 0, 0], ["Na", "1b", 0, 0, 0.5], ["Zn", "2d", "1/3", "2/3", 0.2854], ["P", "2d", "1/3", "2/3", 0.7206]], "relaxed_in": "r²SCAN", "starting_structure": "a calculated one from the Open Quantum Materials Database"}, "values": {"host_band_gap_eV": 1.82, "stable_charges": [2, 1, 0], "further_charges_may_be_stable": true, "transition_levels": [{"charges": "+2/+1", "above_valence_band_eV": 1.1, "below_conduction_band_eV": 0.72}, {"charges": "+1/0", "above_valence_band_eV": null, "below_conduction_band_eV": null}]}, "ground_state": {"method": "r²SCAN", "program": "our DFT code", "energy_above_hull_meV_per_atom": 0, "magnetic_order": "none"}, "notes_on_the_results": {"notes": ["VASP then ran DD-RSH-CAM on three of the defect's structures and on the perfect cell, with the atoms held. Those are the states that were stable in r²SCAN or might become so, and the hybrid hasn't tested any other charge. The valence-band top is the perfect cell's highest level, moved by r²SCAN's step from its k-point to the true top, and the gap of 1.8 eV is DD-RSH-CAM's by our DFT code. DD-RSH-CAM's share of exact exchange falls from 100% at short range to 14% at long range, which is the inverse of the crystal's electronic permittivity, and is half way between at 0.4 Å.", "As the Fermi level rises through the gap, the defect's charge goes from +2 to +1, then 0. (+2/+1) lies 1.10 eV above the valence-band top and 0.72 eV below the conduction-band bottom. (+1/0) isn't settled: at a charge of 0, a further electron may well be held like the one before it, but this method can't show by how much. It isn't known whether the defect can turn negative.", "Counting from the valence-band top, the study from r²SCAN's energies, in HSE06's gap of 1.6 eV, has (+2/+1) at 0.68 eV; (+1/0) not settled. That puts (+2/+1) 0.93 eV below HSE06's conduction-band bottom. That study's energy at a charge of +1 isn't plain r²SCAN's, whose self-interaction tends to spread a carrier. The trapped electron's energy is taken from its orbital, as calculated in the same structure without that carrier. Not all of that study's levels are settled.", "At a charge of +2, it has 6 P at 3.04 Å, 6 Zn at 3.17 Å and 6 Na at 4.14 Å, where Na had 6 Zn at 3.13 Å, 6 P at 3.16 Å and 6 Na at 4.05 Å. At a charge of +1, with one unpaired electron and 55% of the atoms' spin on one Pm, it has 6 P at 3.05 to 3.12 Å, 6 Zn at 3.15 to 3.18 Å and 6 Na at 4.09 Å, where Na had 6 Zn at 3.13 Å, 6 P at 3.16 Å and 6 Na at 4.05 Å.", "With self-interaction taken out, the study in r²SCAN traps an electron 0.93 eV from the conduction-band bottom, at a charge of +1. Methods can differ by half an eV or more on such a carrier, even on one structure."]}, "run_times": {"this_property": ["Our DFT code, r²SCAN DFPT permittivity and Born charges with their ground state (6 atoms, 243 k-points, 576-point k-mesh for the density and further k-points of its own for the field's response): 46 s on 16 vCPUs (Intel Xeon).", "Our DFT code, RPA@r²SCAN dielectric matrix at one q-point with its ground state (6 atoms, 4 k-points, 1,232 empty bands, 150 eV screening cutoff): 7 s on 16 vCPUs (Intel Xeon).", "Our DFT code, DD-RSH-CAM single point (6 atoms, 144 k-points): 35 s on 16 vCPUs (Intel Xeon).", "Our DFT code, DD-RSH-CAM's screened stand-in single point with band energies (6 atoms, 144 k-points, bands at 4 k-points): 80 s on 16 vCPUs (Intel Xeon).", "Our DFT code, r²SCAN single point (6 atoms, 72 k-points): 6 s on 4 vCPUs (Intel Xeon).", "Our DFT code, HSE06 single point with band energies (6 atoms, 144 k-points, bands at 4 k-points): 75 s on 16 vCPUs (Intel Xeon).", "Our DFT code, r²SCAN single point with band energies (6 atoms, 144 k-points, bands at 4 k-points): 6 s on 4 vCPUs (Intel Xeon).", "Our DFT code, r²SCAN DFPT Γ-point phonons, permittivity and Born charges with their ground state (6 atoms, 243 k-points, 576-point k-mesh for the density and further k-points of its own for the field's response): 56 s on 16 vCPUs (Intel Xeon).", "pydefect, finite-size charge corrections, 23 runs: 1 to 5 s each on 4 vCPUs, summing to 52 s.", "Its runs, timed or not, include those on the perfect crystal, and the semilocal search for the defect's structures."]}}